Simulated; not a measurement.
{"formula": "CoNiP", "space_group": "P4/nmm", "property": "band gap", "method": {"name": "HSE06, without phonons or spin–orbit coupling", "program": "dft", "known_error": "In our tests HSE06 closed several narrow gaps, of up to 0.3 eV, and an optical one of 0.75 eV. A zero can also be false where the real crystal has a lower symmetry."}, "notes": ["The remaining notes are on the crystal's structure and ground state.", "r²SCAN puts the magnetic metals Cr, Fe and Co too low in energy beside many of their compounds, so one that has been made can seem unstable, most of all where that element is among its competing phases."], "caution": "The crystal's structure or ground state is in some doubt; see the notes after the results.", "values": {"band_gap_eV": 0.0}, "structure": {"origin_choice": 2, "cell": {"a": 3.359, "c": 5.671}, "sites": [["Co", "2c", 0.25, 0.25, 0.3687], ["Ni", "2a", 0.75, 0.25, 0], ["P", "2c", 0.25, 0.25, 0.7373]], "relaxed_in": "r²SCAN", "starting_structure": "a calculated one from the Alexandria database"}, "ground_state": {"method": "r²SCAN", "program": "dft", "energy_above_hull_meV_per_atom": 82, "band_gap_eV": 0.0, "magnetic_order": "none"}, "notes_on_the_results": {"notes": ["The remaining notes are on the crystal's structure and ground state.", "The crystal lies 82 meV per atom above another structure of this formula, one built by analogy with a form of FeCoP, in space group Pnma."]}, "run_times": {"this_property": ["HSE06 single point with band energies (6 atoms, 216 k-points, bands at 5 k-points): 14 s on 16 vCPUs (Intel Xeon)."]}}